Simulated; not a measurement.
{"formula": "K2BaCd2O4", "space_group": "C2/m", "property": "refractive index and optical absorption", "method": {"name": "r²SCAN by independent particles, moved to HSE06's gap, without excitons, local fields, phonons or spin–orbit coupling", "program": "dft", "known_error": "In our tests on 54 crystals with direct gaps over 1.2 eV, it missed the refractive index measured below the gap by 3% on average, while Abbe numbers were about a quarter too high, and absorption near the edge was often only half the measured."}, "notes": ["The onsets share the error of HSE06's gap. In our tests on 31 oxides and halides of Zn, Cd, Ga, In, Ge, Sn or Sb, HSE06's gap was nearly always narrower than the measured one, by 0.55 eV on average.", "The remaining notes are on the crystal's structure and ground state.", "The gap of an oxide of Zn, Cd, In or tetravalent Sn in r²SCAN is often half the real one."], "values": {"refractive_index_at_long_wavelengths": 1.86, "electronic_permittivity": 3.47, "refractive_index_at_589_nm": 1.93, "refractive_index_at_589_nm_by_polarisation": {"at 19° from a": 1.85, "along b": 1.88, "at 56° from c": 2.07}, "birefringence_at_long_wavelengths": 0.189, "birefringence_at_589_nm": 0.22, "abbe_number": 14, "onset_of_direct_absorption_at_1_per_μm_eV": 2.87, "onset_above_band_gap_eV": 0.11, "onset_of_direct_absorption_at_10_per_μm_eV": 3.84, "direct_absorption_at_589_nm_per_μm": 0, "efficiency_of_an_ideal_solar_cell_0.5_μm_thick_by_direct_absorption_percent": 6.0}, "structure": {"cell": {"a": 12.619, "b": 3.828, "c": 9.259, "beta": 126.92}, "sites": [["K", "4i", 0.1825, 0, 0.789], ["Ba", "2a", 0, 0, 0], ["Cd", "4i", 0.373, 0, 0.6216], ["O", "4i", 0.2224, 0, 0.3381], ["O", "4i", 0.4339, 0, 0.1371]], "relaxed_in": "r²SCAN", "starting_structure": "a calculated one from the Alexandria database"}, "ground_state": {"method": "r²SCAN", "program": "dft", "energy_above_hull_meV_per_atom": 16, "magnetic_order": "none"}, "notes_on_the_results": {"notes": ["Every transition is moved up by 0.92 eV, which makes the least direct gap 2.77 eV, as in HSE06. That is also its band gap, to within 0.02 eV.", "The transition across r²SCAN's least direct gap, at Γ, is weak: its Kane energy 2|p|²/m is 0.46 eV, as a mean over polarisations. The first transition at that point whose mean Kane energy is 1 eV or more lies 0.99 eV higher.", "Some polarisation reaches 1 per μm at 2.79 eV, and at 3.20 eV all of them do, a spread of 0.41 eV. The first polarisation lies at 18° from c and the last at 52° from a, 87° apart.", "Up to 10 eV, the mean ε₂, smoothed by 0.1 eV, has peaks of 3.1 at 6.6 eV and 2.2 at 9.6 eV.", "Sunlight (AM1.5G) offers 3.4 mA/cm² above the band gap of 2.76 eV, of which a film 500 nm thick on a mirror, with no reflection at its front, absorbs 2.7. With only the radiative loss of a perfect absorber with that gap, a film's efficiency would be 6.0%."]}, "run_times": {"this_property": ["HSE06 single point with band energies (9 atoms, 60 k-points, bands at 3 k-points): 16 s on 16 vCPUs (Intel Xeon).", "r²SCAN single point with independent-particle optics (9 atoms, 108 k-points, 86 bands, k·p interpolation between the k-points): 25 s on 4 vCPUs (AMD EPYC).", "r²SCAN single point with independent-particle optics (9 atoms, 108 k-points, 1 k-point for the optics, 20 empty bands): 29 s on 4 vCPUs (Intel Xeon).", "Together these used 7.9 vCPU-minutes."]}}